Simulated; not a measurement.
{"formula": "CaSiO3", "space_group": "P-1", "property": "Seebeck coefficient against doping and temperature", "of": {"carriers": "holes"}, "method": {"name": "Boltzmann equation at a constant relaxation time, on HSE06's bands with spin–orbit coupling, as our own script fitted them to its levels and r²SCAN's", "program": "The DFT code and BoltzTraP2 26.3.1"}, "notes": ["BoltzTraP2 interpolated the bands from 183 k-points that symmetry leaves distinct, and misses further points near the edges by about 2 meV.", "Each mass is that of one parabolic band with as many holes and the same conductivity or Seebeck coefficient.", "The values without an axis are for grains of all orientations side by side. In so low a symmetry the axes are the conductivity's principal ones, which are found anew at each doping and temperature.", "While one sign of carrier conducts, the coefficient depends on how the relaxation time changes with energy, and not on its length. The second set of values has scattering in proportion to the density of states, which in doped crystals missed measurements by more, nearly always falling short, and sometimes had the wrong sign.", "Doping only moves the Fermi level in the static crystal's bands, which is crude at 10²¹ per cm³. Phonon drag and polarons are left out, and whether the crystal can be so doped or so heated isn't calculated.", "The remaining notes are on the crystal's structure and ground state.", "The gap in r²SCAN is typically 20 to 30% too narrow, by our tests."], "caution": "Some of these results are doubtful; see the notes after them.", "values": {"net_doping_per_cm3": [1e+18, 1e+19, 1e+20, 1e+21], "seebeck_coefficient_microvolt_per_K": {"300 K": [728, 530, 332, 135], "600 K": [790, 592, 394, 197], "900 K": [831, 633, 435, 238]}, "seebeck_coefficient_with_scattering_by_density_of_states_microvolt_per_K": {"300 K": [688, 490, 295, 120], "600 K": [769, 571, 373, 179], "900 K": [810, 612, 414, 217]}, "seebeck_coefficient_by_axis_microvolt_per_K": {"best conducting": {"300 K": [722, 523, 325, 123], "600 K": [766, 568, 369, 168], "900 K": [805, 606, 408, 213]}, "second": {"300 K": [744, 546, 348, 158], "600 K": [823, 625, 427, 232], "900 K": [857, 658, 460, 260]}, "third": {"300 K": [710, 512, 316, 139], "600 K": [811, 613, 416, 227], "900 K": [869, 671, 473, 279]}}, "conductivity_over_relaxation_time_1e18_per_ohm_m_s": {"300 K": [0.0025, 0.025, 0.25, 2.1], "600 K": [0.0016, 0.016, 0.16, 1.5], "900 K": [0.0012, 0.012, 0.12, 1.2]}, "conductivity_over_relaxation_time_by_axis_1e18_per_ohm_m_s": {"best conducting": {"300 K": [0.0049, 0.049, 0.48, 3.9], "600 K": [0.0028, 0.028, 0.27, 2.4], "900 K": [0.0019, 0.019, 0.19, 1.7]}, "second": {"300 K": [0.0023, 0.023, 0.23, 2.0], "600 K": [0.0018, 0.018, 0.18, 1.7], "900 K": [0.0016, 0.016, 0.16, 1.6]}, "third": {"300 K": [0.00043, 0.0042, 0.041, 0.3], "600 K": [0.00028, 0.0028, 0.028, 0.25], "900 K": [0.00025, 0.0025, 0.024, 0.24]}}, "fermi_level_below_the_valence_band_top_eV": {"300 K": [-0.17, -0.11, -0.05, 0.02], "600 K": [-0.39, -0.27, -0.15, -0.02], "900 K": [-0.62, -0.44, -0.26, -0.08]}, "conductivity_mass_in_electron_masses": {"300 K": [11, 11, 11, 14], "600 K": [17, 17, 17, 19], "900 K": [23, 23, 23, 24]}, "seebeck_mass_in_electron_masses": {"300 K": [6.1, 6.1, 6.1, 5.2], "600 K": [5.0, 5.0, 4.9, 4.7], "900 K": [4.6, 4.6, 4.6, 4.4]}, "highest_power_factor_over_relaxation_time_1e10_W_per_m_K2_s": {"300 K": 4.3, "600 K": 5.7, "900 K": 6.6}, "doping_at_that_power_factor_per_cm3": {"300 K": 5e+20, "600 K": 1e+21, "900 K": 1e+21}, "seebeck_coefficient_at_that_power_factor_microvolt_per_K": {"300 K": 190, "600 K": 197, "900 K": 238}, "gap_of_these_bands_eV": 6.66}, "structure": {"cell": {"a": 7.075, "b": 7.32, "c": 7.925, "alpha": 103.42, "beta": 95.33, "gamma": 90.05}, "sites": [["Ca", "2i", 0.0289, 0.2509, 0.0054], ["Ca", "2i", 0.2602, 0.9235, 0.6996], ["Ca", "2i", 0.2633, 0.4293, 0.7039], ["Si", "2i", 0.2302, 0.5462, 0.3152], ["Si", "2i", 0.2308, 0.1119, 0.3149], ["Si", "2i", 0.4434, 0.7763, 0.103], ["O", "2i", 0.0346, 0.5634, 0.1983], ["O", "2i", 0.0357, 0.036, 0.1963], ["O", "2i", 0.2348, 0.1266, 0.5183], ["O", "2i", 0.2358, 0.6328, 0.5199], ["O", "2i", 0.2724, 0.3208, 0.2801], ["O", "2i", 0.2998, 0.731, 0.9288], ["O", "2i", 0.3298, 0.2267, 0.9021], ["O", "2i", 0.4063, 0.6293, 0.2296], ["O", "2i", 0.4075, 0.9877, 0.2273]], "relaxed_in": "r²SCAN", "starting_structure": "a measured one from the Crystallography Open Database"}, "ground_state": {"method": "r²SCAN", "program": "dft", "energy_above_hull_meV_per_atom": 0, "magnetic_order": "none"}, "notes_on_the_results": {"notes": ["The holes are so heavy that they may hop rather than move in bands, which the calculation assumes.", "The bands are r²SCAN's, corrected by a fit to HSE06's own levels at 37 k-points. Near the edges the fit misses a point that is left out of it by about 2 meV, on average.", "The bands have a gap of 6.66 eV, against a gap of 5.57 eV in r²SCAN with spin–orbit coupling.", "Within 0.3 eV of their top, the valence bands have maxima at the zone-boundary point k = (0.5, 0.5, −0.5) (one valley), at the zone-boundary point k = (0.5, 0.5, −0.5) (one valley, 0.09 eV lower), at a point near k = (0.27, −0.43, 0.33) (one valley, 0.18 eV lower) and at the zone-boundary point k = (0.5, 0.5, −0.5) (one valley, 0.23 eV lower). Here k is in the reciprocal axes of the conventional cell. Valleys with a barrier of under 15 meV between them count as one.", "The highest power factor is sought among the dopings of 10¹⁷ to 10²¹ per cm³ that give the coefficient the carriers' own sign, and leave the Fermi level within 0.5 eV of the gap. At 600 and 900 K it is still rising at one of those limits."], "on_the_method": {"known_error": "In our only tests with gaps over 1 eV in r²SCAN, on three oxides and TiCoSb, whose gaps reach 2.2 eV, it fell short of all 14 measured coefficients, typically by a third."}}, "run_times": {"this_property": ["r²SCAN+SOC single point with band energies, 6 runs (30 atoms, 24 k-points): from 20 s (bands at 7 k-points) to 67 s (bands at 50 k-points) on 16 vCPUs (AMD EPYC), summing to 5.1 min.", "Gaussian-process model of a hybrid's correction to the bands, 3 runs: 1 to 3 s each on 4 vCPUs (AMD EPYC), summing to 6 s.", "HSE06+SOC single point with band energies, 4 runs (30 atoms, 12 k-points, light settings): from 94 s (bands at 6 k-points) to 2.2 min (bands at 9 k-points) on 32 vCPUs (AMD EPYC), summing to 7.7 min.", "BoltzTraP2, band interpolation and Boltzmann transport (30 atoms, 19 bands, 183 irreducible k-points): 8 s on 4 vCPUs (AMD EPYC).", "BoltzTraP2, band interpolation and search for valleys (30 atoms, 19 bands, 183 irreducible k-points): 4 s on 4 vCPUs (AMD EPYC).", "Together these used 5.5 vCPU-hours."]}}